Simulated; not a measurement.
{"reaction": "PtBr4 → PtBr3 + Br", "what": "Loss of Br from platinum tetrabromide as a radical, in the gas", "about": "Each species is calculated as one uncharged molecule in vacuum, in its lowest form found, whatever its form in a real solid, liquid or vapour. Molecules are chosen to fill series, and some have never been made.", "series": ["Loss of Br from MBr4 as a radical, in the gas", "Loss of X from PtX4 as a radical, in the gas", "Loss of Br from PtBrₙ as a radical, in the gas"], "method": {"program": "The DFT code, in Gaussian basis sets, with all electrons and scalar relativity (X2C).", "structures": "Shapes, conformers and spins were searched with the learned potential OrbMol-v2. The lowest few of each spin were then relaxed in PBE0-D3(BJ), which also gave the harmonic vibrations. That used x2c-TZVPPall on C and H, and the energies' basis on other atoms.", "energies": "Single points on those structures, each with a search for lower electronic states, in x2c-TZVPPall (quadruple zeta from K on) with added diffuse functions, and with no counterpoise correction. Open shells are unrestricted, and so is a singlet where that lowers it. Each species has the spin that is lowest in ωB97M-V, which is the main method. ωB97M(2) is a double hybrid. Its second-order term can fail badly for a partly filled d shell, above all in the first row.", "CCSD(T)": "On restricted Hartree–Fock orbitals, in x2c-TZVPPall, plus MP2's change on going to x2c-QZVPPall with added diffuse functions. Hf to Hg instead have cc-pwCVTZ-PP and cc-pwCVQZ-PP, with core potentials. The valence is correlated, with any shells just under it, and the rest is frozen. It isn't extrapolated to a complete basis. Where CCSD(T)'s reference wasn't Hartree–Fock's lowest determinant, both runs of MP2 kept that reference, by maximum overlap. ", "thermal_terms": "An ideal gas at 1 bar, of rigid rotors with PBE0-D3(BJ)'s unscaled harmonic vibrations. The entropy of modes under about 100 cm⁻¹ is damped by Grimme's formula. Only one conformer counts, so entropies and free energies of floppy molecules are rough. All the methods share these terms, and the spin–orbit shift.", "charges_and_bond_orders": "Intrinsic charges and spin populations come from the DFT code's own form of intrinsic atomic orbitals, and bond orders are Wiberg–Mayer indices in similar orbitals.", "spin_orbit_coupling": "Its shift is that of self-consistent two-component PBE0, in a triple-zeta basis with spin–orbit core potentials on heavy atoms. A light degenerate radical has its first-order lowering instead, and a free F, Cl or Br atom has its hydride's shift plus that lowering (an atom's from the DFT code's built-in PBE atom)."}, "check_against_measurements": "This reaction counts as unchecked, as the check had too few cases like it. On 30 measured transition metals' bond enthalpies (nearly all to F, Cl or methyl, and none of them to Zr or Hf), ωB97M-V is off by a mean of 18 kJ/mol (4.8%), and passes the marks that were set beforehand.", "check_of_the_search": "Of 139 random reactions that were searched again, with 2.5 times the effort and other random starts, 0 of 263 species and 2 of 32 saddles came out over 4 kJ/mol lower. The largest fall in a barrier was 41 kJ/mol (13%). The reaction enthalpies moved by a mean of 0.1 kJ/mol (0.04%). That leaves out 1 whose repeat hadn't ended.", "doubts": ["Some of these results are doubtful; see the notes after them."], "products_less_reactants": {"enthalpy_at_298_K_kJ_per_mol": {"ωB97M-V": 122.3, "PBE0-D3(BJ)": 160.4, "r²SCAN-D4": 184.3, "ωB97M(2)": 147.3, "CCSD(T)": 135.4}, "agreement": "The 5 values agree on its sign. They span 62 kJ/mol, or 51% of ωB97M-V's.", "its_parts_kJ_per_mol": {"ωB97M-V electronic energy": 125.7, "spin–orbit shift": -1.8, "PBE0-D3(BJ) zero-point energy": -3.0, "heating to 298 K": 1.4}, "PBE0-D3(BJ)_entropy_at_298_K_J_per_mol_K": 143, "ωB97M-V_Gibbs_energy_at_1_bar_kJ_per_mol": {"298 K": 80, "500 K": 51, "700 K": 22}, "D3(BJ)_dispersion's_part_of_PBE0's_value_kJ_per_mol": 10.7}, "the_broken_bond_in_PBE0-D3(BJ)": {"ligand": "Br", "distances_Å": {"Pt–Br": 2.367}, "bond_order": 0.71, "relaxed_force_constant_N_per_m": 225, "ligand's_intrinsic_charge_e": -0.19, "ligand's_Bader_charge_e": -0.16, "electronic_energy_to_part_the_unrelaxed_fragments_kJ_per_mol": 177, "their_relaxation_afterwards_kJ_per_mol": {"the rest": -13, "the ligand": 0}}, "ceilings_on_the_rate": {"method": "A rough ceiling, as no path was searched: the equilibrium constant, times the rate at which the two products would rejoin if every collision of hard spheres 5 Å across did so, and at most kT/h. A barrier to rejoining, a change of spin or the need to line up makes the real rate lower, perhaps by powers of ten. It's the forward rate alone, in the high-pressure limit, so a small molecule at a reactor's pressure can be far slower, and a surface far faster. The rates aren't checked against measurements, and an error of 10 kJ/mol changes one 8-fold at 300 °C. The methods share their entropies, whose error can be tenfold too, and isn't in the spread.", "200 °C": {"log10_of_the_rate_per_s": {"ωB97M-V": 3.6, "PBE0-D3(BJ)": -0.6, "r²SCAN-D4": -3.2, "ωB97M(2)": 0.9, "CCSD(T)": 2.2}, "spread_across_methods_in_powers_of_ten": 6.8, "in_ωB97M-V": {"set_by": "the products' parting", "ΔH_kJ_per_mol": 122, "log10_of_the_prefactor_of_exp(−ΔH/RT)_per_s": 17.1}}, "300 °C": {"log10_of_the_rate_per_s": {"ωB97M-V": 5.9, "PBE0-D3(BJ)": 2.5, "r²SCAN-D4": 0.3, "ωB97M(2)": 3.7, "CCSD(T)": 4.8}, "spread_across_methods_in_powers_of_ten": 5.6, "in_ωB97M-V": {"set_by": "the products' parting", "ΔH_kJ_per_mol": 121, "log10_of_the_prefactor_of_exp(−ΔH/RT)_per_s": 17.0}}, "400 °C": {"log10_of_the_rate_per_s": {"ωB97M-V": 7.6, "PBE0-D3(BJ)": 4.6, "r²SCAN-D4": 2.7, "ωB97M(2)": 5.6, "CCSD(T)": 6.5}, "spread_across_methods_in_powers_of_ten": 4.8, "in_ωB97M-V": {"set_by": "the products' parting", "ΔH_kJ_per_mol": 121, "log10_of_the_prefactor_of_exp(−ΔH/RT)_per_s": 16.9}}}, "species": [{"species": "PtBr4", "name": "platinum tetrabromide", "formula": "Br4Pt", "spin": "triplet", "⟨S²⟩_in_ωB97M-V": 2.014, "spins_tried": ["singlet", "triplet", "quintet"], "electronic_energies_of_other_low_spins_over_this_one_kJ_per_mol": {"broken-symmetry singlet (a mixture of spins, with ⟨S²⟩ = 1.02 in ωB97M-V)": {"ωB97M-V": 8.0, "PBE0-D3(BJ)": 6.9, "r²SCAN-D4": 6.2, "ωB97M(2)": 7.3}}, "starts_relaxed": {"by the learned potential": 42, "by DFT, until clearly higher": 17}, "in_PBE0-D3(BJ)": {"bonds_to_the_centre": [{"ligand": "Br", "count": 4, "distances_Å": {"Pt–Br": 2.366}, "bond_order": 0.71, "relaxed_force_constant_N_per_m": 225, "ligand's_intrinsic_charge_e": -0.19}], "angles_degrees": {"Br–Pt–Br": [90, 180]}, "centre's_charge_e": {"intrinsic": 0.77, "Bader": 0.63}, "centre's_intrinsic_spin_population": 0.73, "dipole_moment_D": 0.0, "highest_filled_level_eV": -7.92, "orbital_gap_eV": 1.83, "zero_point_energy_kJ_per_mol": 8.8, "entropy_at_298_K_J_per_mol_K": 414, "strongest_harmonic_infrared_bands_[cm⁻¹,km/mol]": [[281, 50]], "atoms_Å": "Pt 0.000 0.000 0.000; Br 0.515 -0.580 -2.236; Br 2.035 1.197 0.159; Br -0.516 0.580 2.236; Br -2.035 -1.197 -0.158"}}, {"species": "PtBr3", "name": "platinum tribromide", "formula": "Br3Pt", "spin": "doublet", "⟨S²⟩_in_ωB97M-V": 0.756, "spins_tried": ["doublet", "quartet"], "starts_relaxed": {"by the learned potential": 34, "by DFT, until clearly higher": 11}, "in_PBE0-D3(BJ)": {"bonds_to_the_centre": [{"ligand": "Br", "count": 1, "distances_Å": {"Pt–Br": 2.291}, "bond_order": 0.92, "relaxed_force_constant_N_per_m": 267, "ligand's_intrinsic_charge_e": -0.11}, {"ligand": "Br", "count": 2, "distances_Å": {"Pt–Br": 2.322}, "bond_order": 0.75, "relaxed_force_constant_N_per_m": 244, "ligand's_intrinsic_charge_e": -0.26}], "angles_degrees": {"Br–Pt–Br": [107, 146]}, "centre's_charge_e": {"intrinsic": 0.62, "Bader": 0.51}, "centre's_intrinsic_spin_population": 0.44, "dipole_moment_D": 0.17, "highest_filled_level_eV": -7.67, "orbital_gap_eV": 2.3, "zero_point_energy_kJ_per_mol": 5.8, "entropy_at_298_K_J_per_mol_K": 382, "strongest_harmonic_infrared_bands_[cm⁻¹,km/mol]": [[247, 1], [288, 43]], "atoms_Å": "Pt 0.000 0.000 0.000; Br -0.512 1.192 -1.888; Br -1.870 0.064 1.374; Br 2.176 -0.769 -0.256"}}, {"species": "Br", "name": "bromine atom", "formula": "Br", "smiles": "[Br]", "spin": "doublet", "⟨S²⟩_in_ωB97M-V": 0.752}], "notes_on_the_results": {"doubts": ["In ωB97M-V the broken-symmetry singlet (a mixture of spins, with ⟨S²⟩ = 1.02 in ωB97M-V) of PtBr4 is only 8 kJ/mol higher, which is too little to be sure of its spin.", "The DFT code warned of PtBr4 in CCSD(T) (large singles, reference not lowest), so that method's value is less sure."]}, "run_times": ["search over shapes, conformers and spins, with the learned potential OrbMol-v2, 2 runs (4 to 5 atoms): 23 to 38 s each on 4 vCPUs (AMD EPYC).", "PBE0-D3(BJ) relaxations and vibrations, in the DFT code (5 atoms): 10,813 s on 8 vCPUs (AMD EPYC).", "single points in four functionals, with PBE0's charges and bond orders, in the DFT code, 2 runs (5 atoms): 417 to 698 s each on 8 vCPUs (AMD EPYC).", "PBE0-D3(BJ) relaxations and vibrations, in the DFT code, 2 runs (1 to 4 atoms): 7 to 6,202 s each on 4 vCPUs (AMD EPYC, Intel Xeon).", "single points in four functionals, with PBE0's charges and bond orders, in the DFT code, 2 runs (1 to 4 atoms): 12 to 447 s each on 4 vCPUs (AMD EPYC, Intel Xeon).", "PBE0 single points without and with spin–orbit coupling, in the DFT code, 3 runs (2 to 5 atoms): 3 to 298 s each on 4 vCPUs (AMD EPYC).", "CCSD(T) in a triple-zeta basis, and MP2 in a quadruple-zeta one, in the DFT code, in which at least one calculation stopped for want of memory, 2 runs (5 atoms): 1,838 to 2,636 s each on 16 vCPUs (AMD EPYC, Intel Xeon).", "CCSD(T) in a triple-zeta basis, and MP2 in a quadruple-zeta one, in the DFT code, 2 runs (5 atoms): 4,776 to 6,176 s each on 32 vCPUs (AMD EPYC, Intel Xeon).", "CCSD(T) in a triple-zeta basis, and MP2 in a quadruple-zeta one, in the DFT code (4 atoms): 983 s on 16 vCPUs (AMD EPYC).", "CCSD(T) in a triple-zeta basis, and MP2 in a quadruple-zeta one, in the DFT code (1 atoms): 4 s on 4 vCPUs (AMD EPYC).", "PBE0-D3(BJ) single points of the two unrelaxed fragments, in the DFT code (4 atoms): 70 s on 4 vCPUs (AMD EPYC)."]}